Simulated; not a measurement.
{"formula": "CaPdPtGe2", "space_group": "P4/nmm", "property": "surface energy and work function", "of": {"face": "(0 0 1)", "terminations": ["Ge, with 2 Pd at 1.29 Å beneath it as cut", "Ca, with Pt at 1.21 Å beneath it as cut"]}, "method": {"name": "r²SCAN on a slab", "program": "dft", "known_error": "In our r²SCAN tests, work functions were 0.2 eV too low on average and up to 0.7 (37 faces of 16 crystals), and five elements' mean surface energies within 21% of measurement; compounds' are untested."}, "notes": ["The surface stress is rough: in our test on one face of a metal, it went from 0.8 to 1.9 N/m with the mesh and the thickness.", "The cut breaks 21.4 Ca–Ge (3.30 Å), 21.4 Ca–Pd (3.34 Å) and 5.4 Pt–Ge (2.46 Å) bonds per nm², for the two new faces together.", "The slab's two sides differ, so its energy and stress are their means, and any pair of numbers is in the order of the terminations.", "The slab is bare and stoichiometric. A learned potential (PET-OMat) chose its cut and starting positions, from which r²SCAN relaxed it, with its middle held. A reconstruction may have been missed, and no other thickness was tried.", "The values leave out spin–orbit coupling."], "values": {"mean_surface_energy_J_per_m2": 1.12, "work_function_eV": [4.55, 2.23], "mean_tensile_surface_stress_averaged_over_directions_N_per_m": -0.4, "outer_atoms_move_out_from_slab_middle_A": [{"Ge": -0.14}, {"Ca": -0.28}]}, "structure": {"origin_choice": 2, "cell": {"a": 4.323, "c": 10.055}, "sites": [["Ca", "2c", 0.25, 0.25, 0.2529], ["Pd", "2a", 0.75, 0.25, 0], ["Pt", "2c", 0.25, 0.25, 0.6267], ["Ge", "2b", 0.75, 0.25, 0.5], ["Ge", "2c", 0.25, 0.25, 0.8718]], "relaxed_in": "r²SCAN", "starting_structure": "a guess, made by putting other elements into another crystal's structure, and relaxing or resizing it with learned potentials", "slab": {"atoms": 20, "thickness_A": 20.1, "surface_cell": {"a": 4.32, "b": 4.32, "gamma": 90.0}}}, "ground_state": {"method": "r²SCAN", "program": "dft", "energy_above_hull_meV_per_atom": 0, "magnetic_order": "none"}, "run_times": {"this_property": ["The learned potential PET-OMat, first guess at the structure, which DFT may not use (10 atoms): 10 s on 4 vCPUs (AMD EPYC).", "The learned potential PET-OMat, screening and relaxations of candidate slabs, 4 runs (at most 112 atoms): from 32 s (1 face) to 5.3 min (13 faces) on 16 vCPUs, summing to 7.7 min.", "r²SCAN relaxation in a fixed cell, 4 runs (cell with vacuum): from 25 s (20 atoms, 81 k-points, 4 steps) to 55 s (30 atoms, 36 k-points, 5 steps) on 16 vCPUs, summing to 2.8 min.", "r²SCAN single point, 7 runs: from 13 s (10 atoms, 1,183 k-points) to 88 s (30 atoms, 65 k-points, cell with vacuum) on 16 vCPUs (Intel Xeon), summing to 5.6 min.", "Together these used 4.3 vCPU-hours.", "These runs were for 4 cuts of its faces together."]}}